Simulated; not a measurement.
{"material": "amorphous Si₃N₄ on SiGe₃", "family": "amorphous insulators on silicon, germanium and other cubic channels", "design": {"channel": "SiGe3", "host": "Si", "guest": null, "share": 0.4, "nitrogen": 1}, "what": "one periodic stack of amorphous Si₃N₄ and SiGe₃(001), with two interfaces", "formula": "Ge64N104Si94", "method": "A stack is periodic, with two abrupt interfaces on SiGe₃(001), and has no native oxide, interlayer, hydrogen or fixed charge. The insulator has just enough extra anions to take the electrons of the faces' cut bonds. The channel is an unstrained, ordered cell of eight atoms, and not a random alloy. The insulator was melted and quenched between the faces by the learned potential PET-MAD, with every mass set to 25 u, under restraints that keep the channel whole, its back bonds free of anions, the anions apart and the film unpolarised. Then r²SCAN relaxed it for up to about eight steps at one k-point, with the channel's inner planes held, and lined up the two sides by the potentials at their atoms. The insulator's edges are medians over 4 cells of the glass alone, which PET-MAD quenched and r²SCAN relaxed. They are from PBE0 with 1/ε∞ of exact exchange, in one snapshot of PET-MAD's zero-point and 300 K vibrations. The channel's edges are HSE06's at r²SCAN's lattice, with the valence edge raised as spin–orbit coupling raises r²SCAN's. The code is our DFT code, but for the channel's lattice and spin–orbit shift and the glass's ε∞, which are VASP's.", "check_against_measurements": {"summary": "This method failed its check, against internal photoemission from one group on 12 channels and photoemission from seven groups on silicon. Between channels, a change in the insulator's conduction edge over the channel's valence edge was 0.68 eV off (root mean square), where 0.5 was allowed and predicting no change gives 0.70. A change of insulator was 0.69 eV off for electrons, against 0.64, and 0.87 for holes, against 0.92. Without silica, both were about twice as far off as predicting no change. Against internal photoemission, the conduction edges of insulators other than silica lay 0.5 eV too low on silicon, on average, and 0.5 eV too high on germanium. Barriers for holes were 0.7 eV too high on average, and Al₂O₃'s and HfO₂'s on silicon 0.9 to 2.3 eV too high. Nine of the alloy channels weren't compared, SiGe among them. The channel's gap, which the barrier for electrons subtracts, is unchecked, as are the density, the permittivity and the bonds.", "properties": {}}, "caveats": ["The potential feels no long-range field, and it sets where the ions near the interface end up, and so the interface's dipole. Melting eight pairs again in r²SCAN moved their mean barriers by up to 0.7 eV, and the standard errors leave that out.", "A stack has a gap if r²SCAN gives it over 0.3 eV at its one k-point. The others are averaged in, and the mean is unsound if they are the majority.", "By our own rule, a cell is partly crystallised if its cations' strongest Bragg peak is over half a perfect crystal's. Glassy ones have 0.15 to 0.4 of it, and some lie between.", "The hybrid's gaps of these glasses can miss those of real films by about 2 eV either way. Silica's is 9.9 eV against a measured 8.9 (Afanas'ev and Stesmans, 2000)."], "this_stack": {"electron_barrier_ev": null, "hole_barrier_ev": null, "r2scan_gap_at_one_k_point_ev": 0.038}, "mean_of_all_stacks": {"electron_barrier_ev": null, "hole_barrier_ev": null, "percent_with_a_gap": 0.0}, "partly_crystallised": false, "strongest_bragg_peak_of_the_cations": 0.158, "mean_atom_of_the_channel_faces": {"bonds_to_insulator_anions": 1.812, "bonds_to_insulator_cations": 0.375, "bonds_along_the_face": 0.125, "share_with_under_four_bonds": 0.125}, "largest_force_left_ev_angstrom": 0.097, "quench_ps": 13.8, "structure_from_learned_potential": {"lattice_angstrom": [[11.229, 0.0, 0.0], [0.0, 11.229, 0.0], [0.0, 0.0, 31.803]], "sites_fractional": [["Ge", 0.0372, 0.01, 0.4491], ["Ge", 0.2394, 0.2424, 0.435], ["Ge", 0.9704, 0.4742, 0.4352], ["Ge", 0.2752, 0.7697, 0.4458], ["Ge", 0.5654, 0.0756, 0.4346], ["Ge", 0.7602, 0.2596, 0.4407], ["Ge", 0.5452, 0.5416, 0.4478], ["Ge", 0.7602, 0.7677, 0.4414], ["Ge", 0.3834, 0.125, 0.3949], ["Ge", 0.3766, 0.6182, 0.4014], ["Ge", 0.8825, 0.1136, 0.402], ["Ge", 0.8681, 0.6274, 0.3937], ["Si", 0.1256, 0.3819, 0.3949], ["Si", 0.1418, 0.8817, 0.3986], ["Si", 0.6349, 0.3875, 0.3986], ["Si", 0.636, 0.8971, 0.3983], ["Si", 0.2542, 0.0025, 0.3525], ["Si", 0.2521, 0.5024, 0.3542], ["Si", 0.7574, 0.0041, 0.3529], ["Si", 0.7478, 0.5034, 0.3513], ["Ge", 0.001, 0.2481, 0.355], ["Ge", 0.0082, 0.755, 0.3555], ["Ge", 0.5049, 0.2615, 0.3541], ["Ge", 0.5048, 0.7568, 0.3573], ["Ge", 0.1264, 0.1236, 0.309], ["Ge", 0.3736, 0.3764, 0.309], ["Ge", 0.1264, 0.6236, 0.309], ["Ge", 0.3736, 0.8764, 0.309], ["Ge", 0.6264, 0.1236, 0.309], ["Ge", 0.8736, 0.3764, 0.309], ["Ge", 0.6264, 0.6236, 0.309], ["Ge", 0.8736, 0.8764, 0.309], ["Ge", 0.0014, 0.9986, 0.2638], ["Ge", 0.2486, 0.2514, 0.2638], ["Ge", 0.0014, 0.4986, 0.2638], ["Ge", 0.2486, 0.7514, 0.2638], ["Ge", 0.5014, 0.9986, 0.2638], ["Ge", 0.7486, 0.2514, 0.2638], ["Ge", 0.5014, 0.4986, 0.2638], ["Ge", 0.7486, 0.7514, 0.2638], ["Ge", 0.3736, 0.1236, 0.2197], ["Ge", 0.3736, 0.6236, 0.2197], ["Ge", 0.8736, 0.1236, 0.2197], ["Ge", 0.8736, 0.6236, 0.2197], ["Si", 0.1264, 0.3764, 0.2197], ["Si", 0.1264, 0.8764, 0.2197], ["Si", 0.6264, 0.3764, 0.2197], ["Si", 0.6264, 0.8764, 0.2197], ["Si", 0.2486, 0.9986, 0.1765], ["Si", 0.2486, 0.4986, 0.1765], ["Si", 0.7486, 0.9986, 0.1765], ["Si", 0.7486, 0.4986, 0.1765], ["Ge", 0.0014, 0.2514, 0.1765], ["Ge", 0.0014, 0.7514, 0.1765], ["Ge", 0.5014, 0.2514, 0.1765], ["Ge", 0.5014, 0.7514, 0.1765], ["Ge", 0.1264, 0.1236, 0.1324], ["Ge", 0.3736, 0.3764, 0.1324], ["Ge", 0.1264, 0.6236, 0.1324], ["Ge", 0.3736, 0.8764, 0.1324], ["Ge", 0.6264, 0.1236, 0.1324], ["Ge", 0.8736, 0.3764, 0.1324], ["Ge", 0.6264, 0.6236, 0.1324], ["Ge", 0.8736, 0.8764, 0.1324], ["Ge", 0.0036, 0.9987, 0.0901], ["Ge", 0.252, 0.259, 0.0835], ["Ge", 0.9997, 0.4997, 0.0878], ["Ge", 0.2511, 0.7474, 0.0909], ["Ge", 0.5092, 0.998, 0.0847], ["Ge", 0.7532, 0.2419, 0.0872], ["Ge", 0.4996, 0.4964, 0.0862], ["Ge", 0.7477, 0.7489, 0.0878], ["Ge", 0.3796, 0.124, 0.0387], ["Ge", 0.3506, 0.6106, 0.0442], ["Ge", 0.878, 0.1066, 0.0432], ["Ge", 0.8618, 0.6138, 0.044], ["Si", 0.1354, 0.4038, 0.0408], ["Si", 0.1289, 0.8734, 0.0502], ["Si", 0.6365, 0.3759, 0.0443], ["Si", 0.6403, 0.8717, 0.0405], ["Si", 0.2616, 0.9725, 0.0043], ["Si", 0.1782, 0.5885, 0.991], ["Si", 0.8053, 0.9449, 0.9956], ["Si", 0.7648, 0.4727, 0.9943], ["Ge", 0.9916, 0.2718, 0.0119], ["Ge", 0.008, 0.7381, 0.0107], ["Ge", 0.5414, 0.2328, 0.0014], ["Ge", 0.4742, 0.7564, 0.011], ["N", 0.6209, 0.244, 0.9507], ["N", 0.6804, 0.4357, 0.6922], ["Si", 0.0041, 0.7615, 0.5815], ["Si", 0.7175, 0.1013, 0.8314], ["N", 0.5796, 0.385, 0.7869], ["Si", 0.5005, 0.667, 0.6235], ["N", 0.4192, 0.5412, 0.6277], ["Si", 0.8971, 0.7888, 0.9215], ["N", 0.1624, 0.2669, 0.837], ["N", 0.7876, 0.6613, 0.6771], ["N", 0.5793, 0.2475, 0.715], ["N", 0.8856, 0.3609, 0.4645], ["Si", 0.6599, 0.1205, 0.5178], ["Si", 0.155, 0.355, 0.8818], ["N", 0.7217, 0.2916, 0.6337], ["N", 0.9653, 0.2118, 0.7693], ["N", 0.8989, 0.8746, 0.5743], ["Si", 0.0625, 0.7699, 0.8558], ["Si", 0.6648, 0.5943, 0.6969], ["Si", 0.9473, 0.331, 0.9363], ["N", 0.2581, 0.4629, 0.8756], ["Si", 0.1635, 0.1081, 0.839], ["Si", 0.1068, 0.8827, 0.7937], ["Si", 0.4877, 0.1665, 0.5991], ["N", 0.7589, 0.8306, 0.9029], ["N", 0.6071, 0.6618, 0.583], ["N", 0.9495, 0.4726, 0.6761], ["Si", 0.4197, 0.8534, 0.9393], ["N", 0.1281, 0.0746, 0.8903], ["N", 0.7753, 0.5272, 0.5219], ["N", 0.3031, 0.2649, 0.4898], ["Si", 0.282, 0.3902, 0.5193], ["N", 0.1887, 0.8364, 0.8351], ["Si", 0.1522, 0.9368, 0.6215], ["N", 0.9763, 0.8085, 0.813], ["Si", 0.3095, 0.2567, 0.8167], ["N", 0.8701, 0.8874, 0.6623], ["Si", 0.0793, 0.9609, 0.7098], ["Si", 0.6693, 0.9953, 0.6427], ["Si", 0.9414, 0.0657, 0.7807], ["Si", 0.4582, 0.4196, 0.5978], ["N", 0.7103, 0.072, 0.8839], ["N", 0.8383, 0.2973, 0.561], ["Si", 0.4383, 0.1928, 0.7343], ["N", 0.2392, 0.4592, 0.6782], ["N", 0.1233, 0.1062, 0.7024], ["N", 0.5131, 0.5844, 0.5077], ["N", 0.6055, 0.1818, 0.565], ["N", 0.0366, 0.0439, 0.6157], ["N", 0.6748, 0.9846, 0.6984], ["Si", 0.1606, 0.16, 0.9351], ["N", 0.8885, 0.4309, 0.8362], ["Si", 0.4464, 0.0358, 0.8119], ["N", 0.249, 0.2801, 0.9205], ["Si", 0.8453, 0.3832, 0.6969], ["N", 0.0362, 0.8389, 0.9048], ["N", 0.3407, 0.2179, 0.6935], ["N", 0.4381, 0.9048, 0.6895], ["N", 0.5464, 0.6717, 0.6758], ["N", 0.4459, 0.8089, 0.6101], ["N", 0.0903, 0.6226, 0.8632], ["N", 0.9395, 0.9889, 0.7331], ["Si", 0.1556, 0.9418, 0.9164], ["N", 0.4696, 0.447, 0.9261], ["N", 0.2128, 0.6099, 0.9431], ["N", 0.285, 0.9879, 0.5164], ["N", 0.9081, 0.2434, 0.6854], ["Si", 0.965, 0.5338, 0.8708], ["Si", 0.8141, 0.921, 0.7114], ["Si", 0.7285, 0.7077, 0.8713], ["Si", 0.8873, 0.6365, 0.5096], ["N", 0.7919, 0.0746, 0.624], ["N", 0.8328, 0.2692, 0.9099], ["N", 0.3173, 0.6936, 0.6982], ["N", 0.1416, 0.8427, 0.5783], ["Si", 0.5778, 0.8137, 0.5794], ["Si", 0.2877, 0.3545, 0.7189], ["N", 0.1402, 0.1314, 0.462], ["N", 0.597, 0.4276, 0.5718], ["N", 0.0075, 0.6581, 0.5438], ["Si", 0.5077, 0.5126, 0.7658], ["N", 0.6368, 0.5978, 0.7496], ["N", 0.1705, 0.1843, 0.5534], ["N", 0.0727, 0.6359, 0.6997], ["N", 0.7719, 0.0235, 0.5162], ["Si", 0.5406, 0.9543, 0.7255], ["Si", 0.4702, 0.6479, 0.8472], ["N", 0.4902, 0.3014, 0.6306], ["N", 0.5335, 0.9371, 0.9276], ["N", 0.1199, 0.8663, 0.6683], ["N", 0.5273, 0.0644, 0.4921], ["Si", 0.1615, 0.8823, 0.524], ["N", 0.7853, 0.8158, 0.7494], ["Si", 0.5557, 0.2971, 0.8319], ["Si", 0.0985, 0.4773, 0.6955], ["Si", 0.6605, 0.7394, 0.7687], ["Si", 0.736, 0.1577, 0.9269], ["Si", 0.8135, 0.3682, 0.5121], ["N", 0.6715, 0.5037, 0.9518], ["N", 0.1928, 0.752, 0.4965], ["Si", 0.1155, 0.6198, 0.506], ["N", 0.8869, 0.3853, 0.9832], ["N", 0.3473, 0.6891, 0.8732], ["N", 0.2805, 0.0139, 0.6346], ["Si", 0.901, 0.9723, 0.6166], ["N", 0.6444, 0.3594, 0.8727], ["N", 0.1792, 0.0263, 0.9637], ["N", 0.0384, 0.2267, 0.9582], ["Si", 0.4541, 0.7631, 0.7068], ["N", 0.1823, 0.235, 0.6279], ["Si", 0.5227, 0.7373, 0.4906], ["Si", 0.2243, 0.1333, 0.5068], ["N", 0.1496, 0.8585, 0.7436], ["N", 0.5389, 0.8142, 0.7495], ["N", 0.5913, 0.6393, 0.8812], ["Si", 0.8023, 0.7691, 0.6375], ["Si", 0.0338, 0.2257, 0.72], ["N", 0.5368, 0.8469, 0.5297], ["Si", 0.6026, 0.315, 0.6665], ["N", 0.2945, 0.8837, 0.9087], ["N", 0.3408, 0.3674, 0.5678], ["Si", 0.9397, 0.623, 0.6703], ["N", 0.6825, 0.8562, 0.6173], ["N", 0.0753, 0.0302, 0.8038], ["Si", 0.8704, 0.9157, 0.5214], ["Si", 0.8482, 0.2111, 0.637], ["N", 0.9323, 0.2648, 0.5941], ["Si", 0.63, 0.5536, 0.5441], ["Si", 0.0681, 0.1831, 0.5939], ["Si", 0.2274, 0.602, 0.8902], ["Si", 0.8336, 0.8479, 0.7998], ["Si", 0.6882, 0.3027, 0.5809], ["N", 0.4454, 0.5927, 0.8024], ["N", 0.0263, 0.4187, 0.9029], ["N", 0.3476, 0.2848, 0.7662], ["N", 0.8962, 0.8269, 0.976], ["N", 0.3683, 0.8734, 0.9911], ["Si", 0.2877, 0.2311, 0.5871], ["N", 0.7518, 0.031, 0.957], ["N", 0.9353, 0.6938, 0.6228], ["N", 0.722, 0.7552, 0.8201], ["Si", 0.6725, 0.9516, 0.915], ["N", 0.8157, 0.0047, 0.8062], ["N", 0.1195, 0.3511, 0.7268], ["N", 0.4442, 0.8978, 0.8329], ["Si", 0.3584, 0.5487, 0.6802], ["N", 0.4677, 0.0554, 0.7561], ["N", 0.9947, 0.5882, 0.4738], ["N", 0.8097, 0.3782, 0.75], ["N", 0.7884, 0.2353, 0.8231], ["N", 0.4848, 0.7078, 0.9555], ["Si", 0.7916, 0.3342, 0.863], ["N", 0.7016, 0.2639, 0.4958], ["N", 0.312, 0.104, 0.8241], ["N", 0.8668, 0.6449, 0.8913], ["Si", 0.4152, 0.9378, 0.6389], ["Si", 0.3626, 0.373, 0.8973], ["N", 0.2071, 0.5044, 0.507], ["N", 0.5259, 0.042, 0.6279], ["Si", 0.6596, 0.354, 0.7434], ["Si", 0.4349, 0.9452, 0.503], ["N", 0.569, 0.1411, 0.8226], ["N", 0.4222, 0.4699, 0.7215], ["N", 0.8264, 0.7766, 0.4966], ["Si", 0.1726, 0.7541, 0.7024], ["N", 0.4168, 0.8302, 0.4667], ["Si", 0.5467, 0.5896, 0.9315], ["Si", 0.2364, 0.1418, 0.6664], ["N", 0.6196, 0.6905, 0.4514], ["Si", 0.8812, 0.3201, 0.7927], ["Si", 0.3274, 0.839, 0.8574], ["N", 0.4162, 0.3121, 0.8515], ["Si", 0.6076, 0.3792, 0.9247], ["N", 0.0243, 0.9462, 0.5043]]}, "structure_after_r2scan": {"lattice_angstrom": [[11.229, 0.0, 0.0], [0.0, 11.229, 0.0], [0.0, 0.0, 31.803]], "sites_fractional": [["Ge", 0.0324, 0.0067, 0.4473], ["Ge", 0.2362, 0.2375, 0.4337], ["Ge", 0.9737, 0.4739, 0.4342], ["Ge", 0.2709, 0.7725, 0.4435], ["Ge", 0.5067, 0.9914, 0.4337], ["Ge", 0.7699, 0.2653, 0.4384], ["Ge", 0.5444, 0.5479, 0.445], ["Ge", 0.765, 0.7601, 0.4397], ["Ge", 0.3763, 0.1216, 0.3926], ["Ge", 0.3747, 0.6196, 0.4008], ["Ge", 0.881, 0.112, 0.4016], ["Ge", 0.869, 0.6202, 0.3926], ["Si", 0.127, 0.3803, 0.3949], ["Si", 0.1354, 0.8798, 0.3975], ["Si", 0.6358, 0.3882, 0.3985], ["Si", 0.649, 0.8831, 0.394], ["Si", 0.2491, 0.9987, 0.3512], ["Si", 0.2514, 0.5021, 0.3536], ["Si", 0.7581, 0.0078, 0.3516], ["Si", 0.7463, 0.5016, 0.3502], ["Ge", 0.0008, 0.2478, 0.3546], ["Ge", 0.0056, 0.7522, 0.3545], ["Ge", 0.5067, 0.2588, 0.3546], ["Ge", 0.5042, 0.7542, 0.3556], ["Ge", 0.1264, 0.1236, 0.309], ["Ge", 0.3736, 0.3764, 0.309], ["Ge", 0.1264, 0.6236, 0.309], ["Ge", 0.3736, 0.8764, 0.309], ["Ge", 0.6264, 0.1236, 0.309], ["Ge", 0.8736, 0.3764, 0.309], ["Ge", 0.6264, 0.6236, 0.309], ["Ge", 0.8736, 0.8764, 0.309], ["Ge", 0.0014, 0.9986, 0.2638], ["Ge", 0.2486, 0.2514, 0.2638], ["Ge", 0.0014, 0.4986, 0.2638], ["Ge", 0.2486, 0.7514, 0.2638], ["Ge", 0.5014, 0.9986, 0.2638], ["Ge", 0.7486, 0.2514, 0.2638], ["Ge", 0.5014, 0.4986, 0.2638], ["Ge", 0.7486, 0.7514, 0.2638], ["Ge", 0.3736, 0.1236, 0.2197], ["Ge", 0.3736, 0.6236, 0.2197], ["Ge", 0.8736, 0.1236, 0.2197], ["Ge", 0.8736, 0.6236, 0.2197], ["Si", 0.1264, 0.3764, 0.2197], ["Si", 0.1264, 0.8764, 0.2197], ["Si", 0.6264, 0.3764, 0.2197], ["Si", 0.6264, 0.8764, 0.2197], ["Si", 0.2486, 0.9986, 0.1765], ["Si", 0.2486, 0.4986, 0.1765], ["Si", 0.7486, 0.9986, 0.1765], ["Si", 0.7486, 0.4986, 0.1765], ["Ge", 0.0014, 0.2514, 0.1765], ["Ge", 0.0014, 0.7514, 0.1765], ["Ge", 0.5014, 0.2514, 0.1765], ["Ge", 0.5014, 0.7514, 0.1765], ["Ge", 0.1264, 0.1236, 0.1324], ["Ge", 0.3736, 0.3764, 0.1324], ["Ge", 0.1264, 0.6236, 0.1324], ["Ge", 0.3736, 0.8764, 0.1324], ["Ge", 0.6264, 0.1236, 0.1324], ["Ge", 0.8736, 0.3764, 0.1324], ["Ge", 0.6264, 0.6236, 0.1324], ["Ge", 0.8736, 0.8764, 0.1324], ["Ge", 0.0027, 0.9995, 0.0895], ["Ge", 0.2504, 0.261, 0.0838], ["Ge", 0.9982, 0.4993, 0.0874], ["Ge", 0.2504, 0.747, 0.0901], ["Ge", 0.5086, 0.9983, 0.0845], ["Ge", 0.7519, 0.24, 0.0866], ["Ge", 0.4966, 0.4982, 0.0862], ["Ge", 0.7473, 0.7479, 0.0877], ["Ge", 0.3708, 0.1207, 0.0389], ["Ge", 0.3463, 0.6078, 0.0423], ["Ge", 0.8749, 0.1033, 0.0412], ["Ge", 0.8584, 0.6116, 0.0427], ["Si", 0.1318, 0.4018, 0.0393], ["Si", 0.1266, 0.8728, 0.0493], ["Si", 0.6327, 0.3761, 0.0444], ["Si", 0.6362, 0.8673, 0.0403], ["Si", 0.2583, 0.969, 0.0024], ["Si", 0.1696, 0.587, 0.99], ["Si", 0.7956, 0.9401, 0.9943], ["Si", 0.7594, 0.4675, 0.9936], ["Ge", 0.9876, 0.269, 0.0107], ["Ge", 0.003, 0.7392, 0.0101], ["Ge", 0.5337, 0.2332, 0.0012], ["Ge", 0.4698, 0.7556, 0.0101], ["N", 0.6107, 0.2378, 0.9496], ["N", 0.6704, 0.4305, 0.6901], ["Si", 0.995, 0.76, 0.5802], ["Si", 0.7073, 0.0962, 0.8291], ["N", 0.5683, 0.379, 0.7848], ["Si", 0.4886, 0.6619, 0.6225], ["N", 0.4083, 0.5363, 0.6261], ["Si", 0.8895, 0.7826, 0.92], ["N", 0.1518, 0.2632, 0.8356], ["N", 0.7763, 0.6552, 0.6746], ["N", 0.568, 0.2431, 0.7125], ["N", 0.8873, 0.3613, 0.4638], ["Si", 0.653, 0.1192, 0.513], ["Si", 0.1451, 0.3495, 0.881], ["N", 0.7092, 0.2878, 0.6309], ["N", 0.9539, 0.2066, 0.7671], ["N", 0.8899, 0.8736, 0.5719], ["Si", 0.0531, 0.7625, 0.8537], ["Si", 0.6538, 0.5898, 0.6955], ["Si", 0.9378, 0.3232, 0.935], ["N", 0.249, 0.4574, 0.875], ["Si", 0.1529, 0.1046, 0.8373], ["Si", 0.097, 0.8779, 0.792], ["Si", 0.4789, 0.1618, 0.5961], ["N", 0.7517, 0.8234, 0.9009], ["N", 0.5945, 0.6587, 0.5813], ["N", 0.9382, 0.4675, 0.6731], ["Si", 0.4092, 0.8436, 0.9363], ["N", 0.1199, 0.0687, 0.8884], ["N", 0.7686, 0.526, 0.5191], ["N", 0.2967, 0.261, 0.4884], ["Si", 0.2734, 0.3868, 0.5175], ["N", 0.1803, 0.8274, 0.8322], ["Si", 0.1418, 0.9348, 0.6204], ["N", 0.9671, 0.8037, 0.811], ["Si", 0.2984, 0.2547, 0.8151], ["N", 0.8595, 0.8847, 0.6607], ["Si", 0.0681, 0.9565, 0.7083], ["Si", 0.6586, 0.9905, 0.6413], ["Si", 0.9319, 0.0606, 0.7792], ["Si", 0.4473, 0.4167, 0.5958], ["N", 0.6994, 0.0663, 0.8815], ["N", 0.8281, 0.3009, 0.5595], ["Si", 0.4272, 0.1901, 0.7325], ["N", 0.2275, 0.4557, 0.6759], ["N", 0.1115, 0.1017, 0.6999], ["N", 0.5136, 0.592, 0.5038], ["N", 0.5948, 0.1783, 0.5603], ["N", 0.026, 0.0416, 0.6132], ["N", 0.664, 0.9801, 0.6967], ["Si", 0.1519, 0.1531, 0.9337], ["N", 0.879, 0.4239, 0.8345], ["Si", 0.4346, 0.0351, 0.8099], ["N", 0.2406, 0.2728, 0.9187], ["Si", 0.8347, 0.3787, 0.6949], ["N", 0.0272, 0.8327, 0.9023], ["N", 0.3303, 0.2153, 0.6913], ["N", 0.4294, 0.9012, 0.6878], ["N", 0.5354, 0.6677, 0.6743], ["N", 0.4339, 0.8042, 0.6089], ["N", 0.0811, 0.6151, 0.8609], ["N", 0.9288, 0.9843, 0.7314], ["Si", 0.1461, 0.9357, 0.9146], ["N", 0.4616, 0.4413, 0.925], ["N", 0.1979, 0.6103, 0.9413], ["N", 0.275, 0.9879, 0.5174], ["N", 0.8967, 0.2393, 0.6828], ["Si", 0.956, 0.5269, 0.8694], ["Si", 0.8034, 0.917, 0.7102], ["Si", 0.72, 0.6998, 0.8699], ["Si", 0.885, 0.6342, 0.5082], ["N", 0.7796, 0.0704, 0.6218], ["N", 0.8246, 0.2591, 0.9082], ["N", 0.3061, 0.6907, 0.696], ["N", 0.1322, 0.8411, 0.577], ["Si", 0.5662, 0.81, 0.5796], ["Si", 0.2753, 0.3512, 0.7169], ["N", 0.1364, 0.1267, 0.4599], ["N", 0.5853, 0.4252, 0.5681], ["N", 0.0055, 0.6575, 0.5421], ["Si", 0.497, 0.508, 0.7641], ["N", 0.626, 0.593, 0.748], ["N", 0.1578, 0.1873, 0.5512], ["N", 0.0615, 0.6312, 0.6964], ["N", 0.7652, 0.0214, 0.5106], ["Si", 0.5304, 0.9503, 0.7243], ["Si", 0.4609, 0.6326, 0.847], ["N", 0.4813, 0.2963, 0.6271], ["N", 0.5215, 0.9196, 0.9164], ["N", 0.1087, 0.8624, 0.6663], ["N", 0.5185, 0.0593, 0.4879], ["Si", 0.1528, 0.8807, 0.5235], ["N", 0.7738, 0.8106, 0.7477], ["Si", 0.5465, 0.2936, 0.8304], ["Si", 0.0865, 0.4727, 0.693], ["Si", 0.6496, 0.7338, 0.7675], ["Si", 0.7236, 0.151, 0.9254], ["Si", 0.8067, 0.3685, 0.51], ["N", 0.6647, 0.497, 0.9507], ["N", 0.1941, 0.7529, 0.4952], ["Si", 0.1147, 0.62, 0.5045], ["N", 0.8788, 0.3782, 0.9815], ["N", 0.3392, 0.6819, 0.8716], ["N", 0.2704, 0.0114, 0.6326], ["Si", 0.8902, 0.9696, 0.6151], ["N", 0.6355, 0.3518, 0.8716], ["N", 0.1736, 0.02, 0.9616], ["N", 0.0304, 0.2202, 0.9565], ["Si", 0.4428, 0.7592, 0.7054], ["N", 0.1711, 0.2319, 0.626], ["Si", 0.5218, 0.7444, 0.4882], ["Si", 0.2145, 0.1328, 0.506], ["N", 0.1384, 0.8532, 0.7416], ["N", 0.5283, 0.8101, 0.7481], ["N", 0.5838, 0.6291, 0.8797], ["Si", 0.7911, 0.766, 0.6367], ["Si", 0.0216, 0.22, 0.7179], ["N", 0.5232, 0.8461, 0.5296], ["Si", 0.5914, 0.3106, 0.6644], ["N", 0.284, 0.8766, 0.9063], ["N", 0.3294, 0.3654, 0.5661], ["Si", 0.9281, 0.6178, 0.6676], ["N", 0.6732, 0.8525, 0.6155], ["N", 0.0666, 0.0257, 0.8017], ["Si", 0.8639, 0.9147, 0.5194], ["Si", 0.8352, 0.2064, 0.6349], ["N", 0.9167, 0.2554, 0.5901], ["Si", 0.622, 0.5533, 0.5424], ["Si", 0.0571, 0.1813, 0.5923], ["Si", 0.2171, 0.5967, 0.8891], ["Si", 0.8236, 0.8419, 0.7981], ["Si", 0.6748, 0.3001, 0.5785], ["N", 0.436, 0.5897, 0.8006], ["N", 0.0159, 0.4122, 0.9014], ["N", 0.335, 0.2814, 0.7642], ["N", 0.8897, 0.8238, 0.974], ["N", 0.3685, 0.8739, 0.988], ["Si", 0.2767, 0.2293, 0.5858], ["N", 0.7348, 0.0211, 0.9548], ["N", 0.9228, 0.6911, 0.6204], ["N", 0.713, 0.7481, 0.8185], ["Si", 0.6644, 0.9434, 0.9115], ["N", 0.805, 0.9993, 0.804], ["N", 0.1076, 0.3461, 0.7237], ["N", 0.433, 0.8956, 0.8305], ["Si", 0.3463, 0.5448, 0.679], ["N", 0.4571, 0.0528, 0.7544], ["N", 0.9939, 0.5901, 0.4722], ["N", 0.7996, 0.3732, 0.7479], ["N", 0.7763, 0.2303, 0.8208], ["N", 0.4803, 0.7036, 0.9543], ["Si", 0.7827, 0.3266, 0.8617], ["N", 0.6986, 0.2607, 0.4911], ["N", 0.3009, 0.1015, 0.8216], ["N", 0.8583, 0.6384, 0.8894], ["Si", 0.4043, 0.9345, 0.6375], ["Si", 0.3535, 0.3668, 0.8964], ["N", 0.206, 0.5038, 0.5023], ["N", 0.5162, 0.0362, 0.6244], ["Si", 0.6496, 0.3481, 0.7416], ["Si", 0.4234, 0.9496, 0.507], ["N", 0.5584, 0.1367, 0.8205], ["N", 0.4104, 0.4666, 0.7201], ["N", 0.8229, 0.7733, 0.4949], ["Si", 0.1609, 0.7498, 0.7005], ["N", 0.4162, 0.8514, 0.4623], ["Si", 0.541, 0.5832, 0.9309], ["Si", 0.2254, 0.139, 0.6649], ["N", 0.6108, 0.7034, 0.446], ["Si", 0.8705, 0.3151, 0.7909], ["Si", 0.3171, 0.8313, 0.8556], ["N", 0.4065, 0.3083, 0.8498], ["Si", 0.5998, 0.3734, 0.9237], ["N", 0.0179, 0.9426, 0.502]]}, "definitions": "The barrier for holes is the channel's valence edge less the insulator's, and that for electrons is the insulator's conduction edge less the channel's. By our own rule, the glass's valence edge passes over one filled level for every 20 anions, which in oxides usually puts it 0.2 to 0.7 eV under the highest, and with nitrogen can put it further. Its conduction edge passes over up to as many empty levels that are spread over fewer than ten atoms.", "notes_on_the_results": {"why_null": "Most of this design's stacks have no gap, so charge can cross their interfaces and pin the line-up. The mean barriers are left null, as are those of each stack with no gap."}, "run_times": ["r²SCAN and HSE06 on the channel's crystal in our DFT code (8 atoms): 227 s on 16 vCPUs (AMD EPYC).", "melt, quench and vibrations of the glass with PET-MAD, 6 runs (133 atoms): 1,193 to 2,616 s each on 4 vCPUs (AMD EPYC, Intel Xeon).", "r²SCAN relaxation of the glass in our DFT code, 4 runs (133 atoms): 79 to 290 s each on 16 vCPUs (AMD EPYC, Intel Xeon).", "levels of the glass in our DFT code, once with HSE06 and twice with dielectric-dependent PBE0, 4 runs (133 atoms): 159 to 554 s each on 16 vCPUs (AMD EPYC).", "r²SCAN relaxation of the glass in our DFT code, with no result, 2 runs: 426 to 489 s each on 16 vCPUs (AMD EPYC, Intel Xeon).", "melt and quench of the insulator on the channel with PET-MAD, 10 runs (262 atoms): 1,150 to 2,037 s each on 16 vCPUs (AMD EPYC).", "r²SCAN relaxation of the stack in our DFT code, 10 runs (262 atoms): 220 to 588 s each on 16 vCPUs (Intel Xeon)."]}